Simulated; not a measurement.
{"formula": "Ta4CoRh5", "space_group": "P-1", "property": "magnetic ground state among collinear orders", "method": {"name": "r²SCAN", "program": "dft", "known_error": "On metals of V to Ni other than oxides and halides in our tests, it told rightly whether a magnet has a net moment or is an antiferromagnet in 82 of 96, made strong magnets' net moments 14% too large on average, and gave moments to 13 of 22 that have no magnetic order. Its competing phases and elements may have used any of our builds. Put on one zero, their energies agreed within 0.13 meV per atom in nine of ten, but about one magnetic run in fifty ended in another state."}, "notes": ["The moments are spins alone, and a site's is that within a sphere whose radius is about 0.4 of its atom's shortest bond.", "A label such as Rh2 counts that element's sites, in the structure's order.", "The values with spin–orbit coupling rest on a further run, with no atom moved and the spins started along c. All the others leave it out.", "r²SCAN puts the magnetic metals Cr, Fe and Co too low in energy beside many of their compounds, so one that has been made can seem unstable, most of all where that element is among its competing phases.", "Plain r²SCAN's moments in the antiferromagnetic metals that we tested were about right where the measured ones are large, but 1 to 2 μB too high where those are about 2 μB or less. Plain r²SCAN also gives moments, small or large, to many metals that have no magnetic order."], "caution": "Some of these results are doubtful; see the notes after them.", "values": {"magnetic_order": "antiferromagnetic", "kind_of_order_is_decided_in_this_method": false, "net_moment_μB_per_formula_unit": 0.0, "site_moments_μB": {"Co": [1.2, -1.2], "Rh2": [0.03, -0.03]}, "with_spin_orbit": {"sizes_of_spin_moments_μB": {"Co": 1.18}}, "without_it_on_the_same_k_points": {"sizes_of_spin_moments_μB": {"Co": 1.19}}, "list_of_orders": [{"order": "the ground state's order (spins opposed in all of the Co–Co pairs at 4.71 Å, all at 5.47 Å and half at 6.34 Å)", "energy_meV_per_magnetic_atom": -1.1}, {"order": "parallel spins", "energy_meV_per_magnetic_atom": 0}, {"order": "spins opposed in none of the Co–Co pairs at 4.71 Å, all at 5.47 Å and all at 6.34 Å", "energy_meV_per_magnetic_atom": 0.3}, {"order": "spins opposed in all of the Co–Co pairs at 4.71 Å, none at 5.47 Å and half at 6.34 Å", "energy_meV_per_magnetic_atom": 0.7}]}, "structure": {"cell": {"a": 4.716, "b": 5.473, "c": 6.332, "alpha": 76.21, "beta": 74.12, "gamma": 76.25}, "sites": [["Ta", "2i", 0.1853, 0.3067, 0.6313], ["Ta", "2i", 0.366, 0.1219, 0.1898], ["Co", "1a", 0, 0, 0], ["Rh", "1c", 0, 0.5, 0], ["Rh", "2i", 0.2208, 0.8141, 0.5965], ["Rh", "2i", 0.3932, 0.6015, 0.2083]], "relaxed_in": "r²SCAN", "starting_structure": "a calculated one from the Alexandria database"}, "ground_state": {"method": "r²SCAN", "program": "dft", "energy_above_hull_meV_per_atom": 73}, "notes_on_the_results": {"notes": ["By their coarse meshes of k-points, the list's energies can be several meV off.", "The magnetic order is undecided, since the lowest states are too close to rank with confidence. One of them has a net moment of 1.1 μB per formula unit, and the values are for another. Spins are opposed in all of the Co–Co pairs at 4.72 Å and in all at 5.47 Å. The spins form alternating (111) layers, 3.8 Å apart.", "This is the lowest state found from ten collinear starts. The list's distances and energies, per Co, are from rougher runs with fewer k-points, on the structure relaxed from parallel spins. With the two compared states relaxed and with the full k-points, this state lies 2.2 meV per Co below parallel spins. The list leaves out further states, from +3.0 up."]}}